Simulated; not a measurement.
{"formula": "CsNaMgTe2", "space_group": "C2/m", "property": "relaxed structure and formation energy", "method": {"name": "r²SCAN+rVV10", "program": "dft"}, "notes": ["A learned potential took the relaxation's first steps, and DFT finished it. No distortion of lower symmetry was looked for, except any that an order of spins or orbitals brings, so the crystal may be unstable against one.", "The values with spin–orbit coupling rest on a further run, with no atom moved. All the others leave it out.", "The hull is built from a list of measured and predicted phases of these elements, in the same method. Most of those were relaxed by a learned potential and then loosely by DFT, which in a few left the potential's cell as it was.", "A label such as Te1 counts that element's sites, in the structure's order.", "The formation energy is relative to bcc Cs, bcc Na, hcp Mg and trigonal Te.", "Our list of phases has no other structure of this formula, so none was compared.", "The gap in r²SCAN+rVV10 is typically 20 to 30% too narrow, by our tests.", "With spin–orbit coupling a gap in r²SCAN+rVV10 is usually too narrow, so it needn't be nearer the real one than the gap without."], "values": {"formation_energy_eV_per_atom": -1.176, "energy_above_hull_meV_per_atom": 30, "cohesive_energy_eV_per_atom": 2.92, "band_gap_eV": 2.53, "gap_is_direct": false, "least_direct_gap_eV": 2.56, "density_g_per_cm3": 3.84, "volume_Å3_per_atom": 37.67, "magnetic_order": "none", "formation_energy_with_spin_orbit_eV_per_atom": -1.17, "band_gap_with_spin_orbit_eV": 2.38, "least_direct_gap_with_spin_orbit_eV": 2.38, "dimensions_of_bonding": 3, "is_polar": false, "nearest_neighbours_Å": {"Mg–Te": 2.78, "Na–Te": 2.98, "Cs–Te": 3.85}, "neighbours": {"Cs": "7 Te (5 at 3.85 to 4.07 and 2 at 4.59 Å), 3 Na (2 at 4.34 and 1 at 4.46 Å), 1 Cs at 4.56 Å and 3 Mg (1 at 4.57 and 2 at 4.62 Å) [1 more Te at 5.41 Å]", "Na": "4 Te (2 at 2.98, 1 at 3.00 and 1 at 3.03 Å) [NaTe₄ tetrahedron, angles 104 to 125°]", "Mg": "4 Te (1 at 2.78, 2 at 2.87 and 1 at 2.88 Å) [MgTe₄ tetrahedron, angles 98 to 112°]", "Te1": "2 Mg at 2.78 and 2.88 Å, 3 Na (2 at 2.98 and 1 at 3.03 Å) and 2 Cs at 3.87 Å", "Te2": "2 Mg at 2.87 Å, 1 Na at 3.00 Å and 5 Cs (2 at 3.85, 1 at 4.07 and 2 at 4.59 Å)"}, "shortest_distances_of_other_pairs_Å": {"Na–Mg": 3.47, "Na–Na": 3.55, "Mg–Mg": 3.7}, "lowest_mixture_of_other_formulas": [{"formula": "Cs2Mg3Te4", "space_group": "Ibam", "share_of_atoms": 0.45, "formation_energy_eV_per_atom": -1.228, "structure_is_from": "OQMD"}, {"formula": "Na2Te", "space_group": "Fm-3m", "share_of_atoms": 0.3, "formation_energy_eV_per_atom": -1.104, "structure_is_from": "the Materials Project"}, {"formula": "Cs2MgTe2", "space_group": "Ibam", "share_of_atoms": 0.25, "formation_energy_eV_per_atom": -1.29, "structure_is_from": "Alexandria"}], "energy_above_that_mixture_meV_per_atom": 30}, "structure": {"cell": {"a": 15.895, "b": 4.766, "c": 11.834, "beta": 122.81}, "sites": [["Cs", "4i", 0.1708, 0, 0.1296], ["Na", "4i", 0.3483, 0, 0.5782], ["Mg", "4i", 0.0339, 0, 0.6761], ["Te", "4i", 0.157, 0, 0.5766], ["Te", "4i", 0.4437, 0, 0.1748]], "relaxed_in": "r²SCAN+rVV10", "before_relaxation": {"source": "a calculated one from the Alexandria database", "space_group": "C2/m", "cell": {"a": 16.4, "b": 4.808, "c": 12.157, "beta": 123.74}, "sites": [["Cs", "4i", 0.1788, 0, 0.1255], ["Na", "4i", 0.3485, 0, 0.5801], ["Mg", "4i", 0.0344, 0, 0.6723], ["Te", "4i", 0.1568, 0, 0.5765], ["Te", "4i", 0.4417, 0, 0.1795]]}}, "notes_on_the_results": {"notes": ["Through its 4 Te, Na shares edges with 2 Na and 2 Mg, and corners with 2 Na (Na–Te–Na 106°) and 4 Mg. Through its 4 Te, Mg shares edges with 2 Na and 1 Mg, and corners with 4 Na and 2 Mg (Mg–Te–Mg 112°). That count leaves out Cs.", "No moments survive from a start with parallel spins.", "The band gap is indirect, from a point near k = (0.84, 0, −0.21) to Γ. The least direct gap lies at Γ. Here k is in the reciprocal axes of the conventional cell."], "on_the_method": {"known_error": "On compounds with a large volume per atom in our tests, it missed measured formation enthalpies by 0.06 eV per atom and volumes by 1.7% on average. Its competing phases and elements may have used any of our builds. Put on one zero, their energies agreed within 0.13 meV per atom in nine of ten, but about one magnetic run in fifty ended in another state."}}, "run_times": {"relaxation_and_ground_state": ["The learned potential PET-MAD, first guess at the structure, which DFT may not use (10 atoms): 10 s on 4 vCPUs (Intel Xeon).", "r²SCAN+rVV10 single point, 2 runs (10 atoms): 27 s (30 k-points, spin-polarised) and 28 s (24 k-points) on 4 vCPUs (Intel Xeon).", "r²SCAN+rVV10 relaxation, 2 runs (10 atoms): 10 s (108 k-points, 2 steps) and 14 s (30 k-points, 6 steps) on 16 vCPUs (Intel Xeon).", "r²SCAN+rVV10 single point with band energies (10 atoms, 30 k-points, bands at 63 k-points): 12 s on 16 vCPUs (Intel Xeon).", "r²SCAN+rVV10 single point with band energies, 2 runs (10 atoms, 30 k-points): 11 s (bands at 10 k-points) and 13 s (bands at 15 k-points) on 4 vCPUs (Intel Xeon).", "r²SCAN+rVV10+SOC single point with band energies, 2 runs (10 atoms, 24 k-points): 15 s (with a search for the band edges over many further k-points) and 18 s (bands at 12 k-points) on 16 vCPUs (Intel Xeon).", "Together these used 24 vCPU-minutes."]}}